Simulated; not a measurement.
{"formula": "CaPtZn", "space_group": "P6_3/mmc", "property": "optical response and colour of a metal", "method": {"name": "r²SCAN", "program": "dft", "known_error": "In our tests on 21 metals, its reflectance near 633 nm missed the measured one by 4 percentage points in the median, but by 19 to 28 in copper, TiN and AuAl₂, and in an earlier test by 38 in VN."}, "notes": ["The spectrum is that of independent particles, without local fields or spin–orbit coupling. The free electrons' damping isn't calculated, but taken as 0.1 eV. The transitions between bands are smeared by 0.1 eV, and their lifetimes, which would smooth peaks and dips, are left out.", "A reflectance is a flat surface's at normal incidence, and the colour is that of its mirror reflection in daylight. They and ε are means over polarisations. The film is free-standing and has that mean ε, and the sunlight is AM1.5G. The sphere is far smaller than the wavelength, and a value for a range is a mean over photon energy. The dip is the lowest clear local minimum from 390 to 750 nm, and its place is only rough.", "The lowest plasmon is taken as the first energy at which ε₁ rises through zero with an ε₂ under 2, or under 5 if that zero is sharp. The strongest peak of energy loss can lie far higher."], "caution": "The crystal's structure or ground state is in some doubt; see the notes after the results.", "values": {"unscreened_plasma_energy_of_free_electrons_eV": 5.7, "least_unscreened_plasma_energy_over_polarisations_eV": 4.57, "polarisation_of_plasmon_and_onset": "across c", "lowest_plasmon_eV": 7.1, "interband_onset_eV": null, "reflectance_percent": {"450 nm": 50, "550 nm": 54, "633 nm": 49, "650 nm": 48}, "permittivity_at_633_nm": {"ε1": -4.6, "ε2": 19}, "dip_in_reflectance": {"wavelength_nm": 390, "reflectance_percent": 45}, "interband_ε2": {"0.5 eV": 8.4, "0.75 eV": 22, "1 eV": 16, "1.25 eV": 8.2, "1.5 eV": 10, "2 eV": 17, "3 eV": 9.7, "5 eV": 3.0}, "plasmonic_quality_−ε1/ε2_at_633_nm": 0.25, "colour_CIELAB": {"L*": 78, "a*": -5, "b*": 2, "C*": 6}, "sunlight_absorbed_by_an_opaque_piece_percent": 41, "daylight_through_a_10_nm_film_percent": 33, "width_of_hyperbolic_range_eV": 0.17, "absorption_of_a_small_sphere_in_water_um2_per_um3": {"400 to 700 nm": 19, "700 to 1350 nm": 11}, "mean_interband_ε2_from_800_to_2500_nm": 14}, "structure": {"cell": {"a": 4.333, "c": 7.65}, "sites": [["Ca", "2a", 0, 0, 0], ["Pt", "2c", "1/3", "2/3", 0.25], ["Zn", "2d", "1/3", "2/3", 0.75]], "relaxed_in": "r²SCAN", "starting_structure": "a calculated one from the Open Quantum Materials Database"}, "ground_state": {"method": "r²SCAN", "program": "dft", "energy_above_hull_meV_per_atom": 61, "magnetic_order": "none"}, "notes_on_the_results": {"notes": ["The free electrons' plasma energy is 5.70 eV (6.2 across c and 4.6 along c). The plasmon is given for light polarised across c, where the crystal conducts best. That polarisation's ε₁ first rises through zero at 1.53 eV, but with an ε₂ of 15 that is too damped to count as a plasmon. The lowest zero that is sharp, or has little loss, is the plasmon at 7.10 eV. By axis, the lowest plasmons are: 7.10 eV (a zero at 1.53 eV is too damped) across c and none under 8 eV (a zero at 1.71 eV is too damped) along c.", "Up to 8 eV, the mean ε₂ of the transitions between bands has local peaks of 27 at 0.8 eV, 19 at 1.9 eV, 9.8 at 3.0 eV and 3.7 at 5.6 eV. For light polarised across c, the ε₂ of the transitions between bands is already over 1 at 0.3 eV, the lowest energy that is looked at, so no onset is given. A clear window, in which it stays under 1 just above the plasmon, is looked for only where the plasmon lies under 5 eV.", "At 633 nm, by axis, ε is −8.1 + 26i across c and 2.5 + 3.7i along c. Depending on the polarisation, it reflects 64% across c and 19% along c, a contrast of 45 points.", "Between 0.5 and 5 eV, a small sphere of it in water absorbs with its most prominent peak at 4.93 eV, where its cross-section for each volume is 143 μm² per μm³ and ε is −2.9 + 3.4i for the polarisation that absorbs most. The sphere's plasmon needs ε₁ near −3.5 and a small ε₂.", "From 2.32 eV to 2.49 eV the crystal is hyperbolic: ε₁ is negative for one polarisation and positive for another, and in both larger in size than ε₂. The loss matters least at 2.40 eV, where ε is −11 + 10i across c and 8.0 + 4.9i along c. Its lower end is set by the negative ε₁, and just beyond it ε is −13 + 13i across c. Its upper end is set by the negative ε₁, and just beyond it ε is −8.6 + 8.6i across c.", "The remaining notes are on the crystal's structure and ground state.", "The crystal lies 61 meV per atom above another structure of this formula, one built by analogy with a form of CaPdZn, in space group Pnma."]}, "run_times": {"this_property": ["r²SCAN single point with independent-particle optics (6 atoms, 600 k-points, 99 bands, k·p interpolation between the k-points): 2.6 min on 4 vCPUs (Intel Xeon)."]}}